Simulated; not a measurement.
{"step": "SiI2N(CH3)2* → N(CH3)2* + SiI2*", "face": "HfSi(210)", "about": "Part of a network of reactions for the thermal atomic layer deposition of HfSi on itself. The slab was cut from the crystal at rev-vdW-DF2's lattice (a = 6.878, b = 3.778, c = 5.234 Å), and is 6.0 Å thick, with its lowest 42% of atoms held and Si outermost. In rev-vdW-DF2 it had the lowest surface energy of 39 endings of 9 low-index faces that aren't polar, each in its smallest cell, at chemical potentials midway between those of the film's equilibria with its two neighbouring solids. In rev-vdW-DF2's tests of this slab with Cl, CO and an adatom, a finer k-mesh than the energies' moved an energy of adsorption by up to 0.004 eV (0.2%), a wider cell (where the site was the same) by 0.009 eV (0.5%), and more held layers by 0.07 eV (4.1%), where the percentages are of those energies' mean size.", "method": "Plane-wave PAW DFT in our DFT code. rev-vdW-DF2 made the structures and vibrations, from starts that learned potentials proposed, and r²SCAN+rVV10, optB88-vdW and RPBE are single points on those structures. optB88-vdW is close kin to rev-vdW-DF2, so their agreement shows little, and RPBE has no dispersion, so it binds large fragments too weakly. A star marks what is adsorbed. Each fragment is alone in its cell on a clean face, where a film that grows is crowded and rough. Energies are electronic, with no zero-point energy unless they say so. The slab is Hf24Si24, with its lowest 20 atoms held, in a cell of 1.07 nm² by 25 Å, with a dipole correction. Its k-mesh is 2×2 shifted for structures and 3×3 for energies, which are extrapolated from a Gaussian smearing of 0.2 eV. Each energy had a search for lower electronic states. rev-vdW-DF2's also tested for a magnet, and the other methods have spin only where it found one. Wavenumbers are with the slab held still, so by the reduced mass the stretch of a bond to one of its atoms is too low, by up to about half where that atom is much the lighter. Reactants and products are each at their lowest found, and apart, from runs that aren't among those timed here. Atoms count as bonded within 1.22 times the sum of their covalent radii plus 0.1 Å, and hollows of different stacking aren't told apart.", "search": "The learned potential PET-MAD began 36 scans and 80 guesses with the bonds half made, and refined the lowest, which it also tried at 24 other places. Another learned potential climbed from 32 copies of the lowest tops. A second search began from a low pose of SiI2N(CH3)2* that DFT had relaxed, and DFT also tried pulling that apart. DFT tried 1 of the lowest paths, and a lower one may exist. Moves between sites and conformers are taken to be faster than the step. One calculator jumped between all these structures, which is the likely cause of any warning on its trajectory's energy.", "known_errors": ["Against 15 barriers of small molecules on Ru, Rh, Ir and NiAl, derived from measurements (three are those of functionals that match molecular beams, one of them RPBE), the mean absolute error was 0.41 eV (46% of the mean size) in rev-vdW-DF2, 0.50 (55%) in r²SCAN+rVV10, 0.35 (39%) in optB88-vdW and 0.16 (18%) in RPBE. On average rev-vdW-DF2 put the 7 from the gas 0.56 eV (77%) too low, the 5 splittings on the surface 0.29 eV (31%) too low and the 3 recombinations 0.28 eV (22%) too high. In rev-vdW-DF2, 29 differences between them of over 0.2 eV (0.87 on average) were 58% off, and 86% had the right sign. So rev-vdW-DF2 missed our pass mark (0.2 eV and 25%, with differences under 50% off and 85% right in sign). RPBE met it. Trends between faces are barely tested. No measured case had a halogen, a precursor or a large ligand, or was on Mo or a silicide.", "A random 162 steps were searched again on PET-MAD alone, about three times as hard and from another seed. In rev-vdW-DF2 its top was over 0.1 eV lower (about 14% of a typical barrier) in 24, and that much higher in 11. Only 10 of the lower ones were converged saddles that lead to the products, and those were at most 0.5 eV lower.", "As a test of the program alone, VASP made r²SCAN+rVV10 single points on the same structures for 1099 steps of smaller fragments without spin. Its barriers differed from our DFT code's by a mean 0.004 eV (0.6% of their mean size), and by at most 0.03."], "outcome": "On the lowest proposed path DFT couldn't converge this step's saddle, so the barrier is only an estimate, which may be too high or too low. The top is no stationary point: DFT relaxed it with its reacting coordinates held where PET-MAD's path was highest, and with springs on any other bond within the adsorbate that was about to part. ", "reaction_energy_eV": {"rev-vdW-DF2": 0.18, "r²SCAN+rVV10": 0.25, "optB88-vdW": 0.17, "RPBE": 0.1, "range": "0.15 eV, 86% of their mean size (0.08 eV without RPBE)", "signs": "agree"}, "in_rev-vdW-DF2": {"apart": {"SiI2N(CH3)2*": "Si to 1 Hf; I to 1 Hf (×2)", "N(CH3)2*": "N to 1 Hf", "SiI2*": "I to 1 Hf (×2); Si to 2 Hf and 1 Si"}, "at_the_top": {"bonds_to_the_slab_Å": {"N5–Hf(s)": [2.06], "Si10–Hf(s)": [2.55, 3.29, 3.33], "Si10–Si(s)": [2.82], "I11–Hf(s)": [3.0], "I12–Hf(s)": [2.99]}, "own_bonds_Å": {"C1–N5": 1.46, "N5–C6": 1.45, "Si10–I11": 2.69, "Si10–I12": 2.67}, "bader_charge_e": -1.13, "bader_charges_e": {"C1": 0.32, "N5": -1.13, "C6": 0.34, "Si10": 0.23, "I11": -0.43, "I12": -0.44}, "work_function_eV": {"clean": 4.4, "with_it": 4.26}, "d_band_centre_of_the_bonded_atoms_when_clean_eV": 1.39, "largest_move_of_a_slab_atom_Å": 0.36, "wavenumbers_cm-1": "26 40 46 57 69 71 85 91 107 144 171 185 197 240 272 316 325 502 922 1035 1047 1098 1122 1217 1376 1399 1405 1419 1424 1441 2807 2854 2897 2910 2963 3006", "structure_Å": "C1 0.00 0.00 2.67; H2 0.60 0.03 3.59; H3 0.29 0.86 2.04; H4 -1.07 0.13 2.94; N5 0.21 -1.26 1.95; C6 -0.07 -2.38 2.82; H7 0.51 -2.32 3.76; H8 0.17 -3.34 2.33; H9 -1.15 -2.41 3.10; Si10 -2.54 -4.16 1.45; I11 -4.57 -2.84 2.62; I12 -2.85 -6.55 2.59; Hf(s) 0.50 -1.20 -0.09; Si(s) -4.00 -5.02 -0.81; Hf(s) -1.58 -3.74 -0.88; Hf(s) -2.24 -6.97 -0.31; Hf(s) -4.63 -2.33 -0.33"}}, "run_times": ["a search for a fragment's poses with the learned potential PET-MAD (60 atoms): 429 s on 16 vCPUs (AMD EPYC).", "a search for a step's saddles with the learned potential PET-MAD, 2 runs (60 atoms): 2,300 to 3,143 s each on 16 vCPUs (AMD EPYC, Intel Xeon).", "rev-vdW-DF2 search for a saddle and its ends in our DFT code, with the learned potential PET-MAD choosing the steps, 4 runs (60 atoms): 267 to 3,534 s each on 16 vCPUs (AMD EPYC, Intel Xeon).", "rev-vdW-DF2 relaxation of a slab in our DFT code (48 atoms): 69 s on 16 vCPUs (Intel Xeon).", "rev-vdW-DF2 single point on a slab in our DFT code, with a search for lower electronic states, 3 runs (48 to 60 atoms): 46 to 405 s each on 16 vCPUs (AMD EPYC, Intel Xeon).", "r²SCAN+rVV10 single point on a slab in our DFT code, with a search for lower electronic states, 2 runs (48 to 60 atoms): 94 to 259 s each on 16 vCPUs (AMD EPYC, Intel Xeon).", "optB88-vdW single point on a slab in our DFT code, with a search for lower electronic states, 2 runs (48 to 60 atoms): 47 to 55 s each on 16 vCPUs (AMD EPYC, Intel Xeon).", "RPBE single point on a slab in our DFT code, with a search for lower electronic states, 2 runs (48 to 60 atoms): 33 to 65 s each on 16 vCPUs (AMD EPYC).", "searches for saddles and their ends with a learned potential, and not DFT (60 atoms): 25 s on one shared H100.", "rev-vdW-DF2 force constants of an adsorbate by finite differences in our DFT code, 2 runs (60 atoms): 518 to 602 s each on 16 vCPUs (AMD EPYC, Intel Xeon)."]}